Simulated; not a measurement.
{"formula": "Rb4CuAgP2", "space_group": "C2/m", "property": "relaxed structure and formation energy", "method": {"name": "r²SCAN+rVV10", "program": "dft"}, "notes": ["A learned potential took the relaxation's first steps, and DFT finished it. No distortion of lower symmetry was looked for, except any that an order of spins or orbitals brings, so the crystal may be unstable against one.", "The hull is built from a list of measured and predicted phases of these elements, in the same method. Most of those were relaxed by a learned potential and then loosely by DFT, which in a few left the potential's cell as it was.", "In our tests the cohesive energies of 22 transition metals missed by 0.4 eV per atom on average, and a compound carries its elements' errors in proportion.", "The formation energy is relative to bcc Rb, fcc Cu, fcc Ag and black P (measured enthalpies usually start from red P or else from white P, which lies higher).", "Our list of phases has no other structure of this formula, so none was compared.", "The gap in r²SCAN+rVV10 is typically 20 to 30% too narrow, by our tests."], "values": {"formation_energy_eV_per_atom": -0.403, "energy_above_hull_meV_per_atom": 1, "cohesive_energy_eV_per_atom": 2.62, "band_gap_eV": 1.32, "gap_is_direct": true, "least_direct_gap_eV": 1.32, "density_g_per_cm3": 4.06, "volume_Å3_per_atom": 29.38, "magnetic_order": "none", "dimensions_of_bonding": 3, "is_polar": false, "nearest_neighbours_Å": {"Cu–P": 2.23, "Ag–P": 2.44, "Rb–P": 3.47}, "neighbours": {"Rb": "4 P at 3.47 to 3.65 Å, 5 Rb at 3.48 to 3.84 Å, 1 Ag at 3.55 Å and 1 Cu at 3.62 Å", "Cu": "2 P at 2.23 Å (180° apart) and 2 Ag at 2.98 Å", "Ag": "2 P at 2.44 Å (180° apart) and 2 Cu at 2.98 Å", "P": "1 Cu at 2.23 Å, 1 Ag at 2.44 Å (Cu–P–Ag 79°) and 8 Rb at 3.47 to 3.65 Å"}, "lowest_mixture_of_other_formulas": [{"formula": "Rb2AgP", "space_group": "Cmcm", "share_of_atoms": 0.5, "formation_energy_eV_per_atom": -0.411, "structure_is_by_analogy": true}, {"formula": "Rb2CuP", "space_group": "Cmcm", "share_of_atoms": 0.5, "formation_energy_eV_per_atom": -0.396, "structure_is_by_analogy": true}], "energy_above_that_mixture_meV_per_atom": 1}, "structure": {"cell": {"a": 7.68, "b": 10.266, "c": 5.963, "beta": 91.67}, "sites": [["Rb", "8j", 0.1414, 0.3307, 0.2506], ["Cu", "2a", 0, 0, 0], ["Ag", "2c", 0, 0, 0.5], ["P", "4i", 0.2332, 0, 0.2317]], "relaxed_in": "r²SCAN+rVV10", "before_relaxation": {"source": "a calculated one from the Open Quantum Materials Database", "space_group": "C2/m", "cell": {"a": 7.66, "b": 10.417, "c": 6.246, "beta": 91.16}, "sites": [["Rb", "8j", 0.1445, 0.3298, 0.2479], ["Cu", "2a", 0, 0, 0], ["Ag", "2c", 0, 0, 0.5], ["P", "4i", 0.23, 0, 0.2314]]}}, "notes_on_the_results": {"notes": ["No moments survive from a start with parallel spins.", "The band gap is direct, at Γ."], "on_the_method": {"known_error": "On compounds with a large volume per atom in our tests, it missed measured formation enthalpies by 0.06 eV per atom and volumes by 1.7% on average. Its competing phases and elements may have used any of our builds. Put on one zero, their energies agreed within 0.13 meV per atom in nine of ten, but about one magnetic run in fifty ended in another state."}}, "run_times": {"relaxation_and_ground_state": ["The learned potential PET-MAD, first guess at the structure, which DFT may not use (8 atoms): 12 s on 4 vCPUs (Intel Xeon).", "r²SCAN+rVV10 single point, 2 runs (8 atoms): 10 s (36 k-points, spin-polarised) and 17 s (160 k-points) on 4 vCPUs (AMD EPYC).", "r²SCAN+rVV10 relaxation (8 atoms, 36 k-points, 5 steps): 20 s on 4 vCPUs (Intel Xeon).", "r²SCAN+rVV10 single point with band energies (8 atoms, 36 k-points, bands at 100 k-points): 9 s on 16 vCPUs (AMD EPYC).", "r²SCAN+rVV10 single point with band energies (8 atoms, 36 k-points, bands at 5 k-points): 8 s on 4 vCPUs (AMD EPYC).", "Together these used 6.9 vCPU-minutes."]}}